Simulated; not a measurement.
{"formula": "Bi2MnTe4", "space_group": "R-3m", "property": "the electronic and static permittivities, Born charges and optical vibrations at Γ", "method": {"name": "the dielectric response, starting from the crystal as relaxed in HSE06+D3", "program": "our DFT code", "as_run": ["Our DFT code calculated the response to a field and the vibrations at Γ by perturbation theory in HSE06+D3, for the relaxed crystal, in its magnetic order. The force constants come from a coarser k-mesh than usual, on which soft polar vibrations come out too soft."], "in_general": "Perturbation theory gives the electronic permittivity and, except in most magnets, the Born charges. Where it can't take the ground state's functional, another stands in. Harmonic vibrations give the ions' part. Against measurements, r²SCAN's electronic permittivity was typically 5% off (HSE06's 2%), at worst 31% high or 66% low, and the top frequency 3%. Across 120 crystals, r²SCAN's static permittivity was typically 4% off below 20, and 21% above. Our DFT code gives the electrons' response and force constants. A repeat uses VASP. Our own scripts take slopes where runs give only forces or Berry phases, impose symmetry and sum rules, find the modes, and apply Gonze and Lee's formulas."}, "notes": ["Our DFT code calculated the response to a field and the vibrations at Γ by perturbation theory in HSE06+D3, for the relaxed crystal, in its magnetic order. The force constants come from a coarser k-mesh than usual, on which soft polar vibrations come out too soft."], "caution": "Some of these results are doubtful; see the notes after them.", "structure": {"cell": {"a": 4.253, "c": 39.992}, "sites": [["Bi", "6c", 0, 0, 0.4237], ["Mn", "3a", 0, 0, 0], ["Te", "6c", 0, 0, 0.1335], ["Te", "6c", 0, 0, 0.295]], "relaxed_in": "HSE06+D3", "starting_structure": "a measured one from the Crystallography Open Database"}, "values": {"electronic_permittivity": null, "static_permittivity": null, "refractive_index": null, "birefringence": null, "lowest_optical_vibration_at_Γ_in_cm⁻¹": null, "highest_vibration_at_Γ_without_the_longitudinal_shift_in_cm⁻¹": null, "highest_vibration_at_Γ_with_the_longitudinal_shift_in_cm⁻¹": null}, "notes_on_the_results": {"notes": ["This tool's values are printed only as calculated, and are too unsure to count as results. The response to a field didn't converge with the k-points of our usual mesh, and a run on a finer one gave no result. It has a soft vibration that may be polar, which may need a finer k-mesh than is used for a cell of this size.", "Electronic permittivity ε∞, with the ions held: 19.18 in the plane of a and b and 17.65 along c, with a mean of 18.67. Well below the gap and above the vibrations, the mean gives a refractive index of 4.321, and the birefringence is 0.178, with the lower index for a field along c.", "Born charges in e, as means over directions: Bi +5.68 (principal values +3.40, +6.82 and +6.82), Mn +3.87, Te1 −2.91 (principal values −3.79, −3.79 and −1.15), Te2 −4.70 (principal values −4.97, −4.97 and −4.17).", "Static permittivity, with the ions free and the cell held: 66.8 in the plane of a and b and 27.7 along c, with a mean of 53.7. Of the 35.1 that the ions add to the mean, 19.8 comes from the vibration at 59 cm⁻¹ (kinetic energy 54% Te and 37% Bi) and 10.5 from that at 102 cm⁻¹ (65% Te, 18% Mn and 17% Bi). The polar vibrations' mean frequency, weighted by what each adds and taken over inverse squares, is 71 cm⁻¹.", "Optical vibrations at Γ, without the longitudinal shift, in cm⁻¹: 34 (×2), 54, 59* (×2), 83 (×2), 90*, 102* (×2), 121 (×2), 130, 139*, 145* (×2), 157, 167*. Those marked * are infrared-active. The lowest one's kinetic energy is 71% Bi and 29% Te, and the highest one's 57% Mn, 24% Te and 20% Bi. With the field that a long polar wave brings, the highest frequency in any direction is 176 cm⁻¹, and that vibration's kinetic energy is 80% Mn and 19% Te."], "on_the_method": {"caveats": ["This tool's values are printed only as calculated, and are too unsure to count as results. The response to a field didn't converge with the k-points of our usual mesh, and a run on a finer one gave no result. It has a soft vibration that may be polar, which may need a finer k-mesh than is used for a cell of this size.", "D3's coefficients change steeply with this crystal's size, which may have given it a false cell, energy, modulus or magnetic order."]}}, "run_times": {"this_calculation": ["Our DFT code, HSE06+D3 DFPT Γ-point phonons with their ground state (14 atoms, 16 k-points, spin-polarised): 71 min on 32 vCPUs (Intel Xeon).", "Our DFT code, HSE06 single point (14 atoms, 25 k-points, spin-polarised): 5.0 min on 16 vCPUs (Intel Xeon).", "Our DFT code, HSE06 DFPT permittivity and Born charges with their ground state (14 atoms, 25 k-points, spin-polarised): 40 min on 32 vCPUs (AMD EPYC).", "Our DFT code, HSE06 DFPT permittivity and Born charges with their ground state, unfinished (14 atoms, 100 k-points, spin-polarised): 10 h on 32 vCPUs (AMD EPYC).", "Together these used 380 vCPU-hours."]}}